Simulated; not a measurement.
{"formula": "Cu2ZnSiTe2Se2", "space_group": "C2", "property": "infrared spectrum", "method": {"name": "r²SCAN, from the harmonic vibrations at Γ and the Born charges", "program": "dft", "known_error": "In our tests of r²SCAN on 200 measured infrared and Raman lines of 41 crystals, half of the frequencies were within 1.6% and nine in ten within 7%, soft ones worst, but no intensity was compared with a measurement."}, "notes": ["By symmetry, the optical modes are 10A + 11B, seen in both Raman and infrared spectra.", "Only a few kinds of bond are examined in naming a mode's motion, so it may also stretch others.", "The lines are at their harmonic, transverse frequencies. Stability away from Γ wasn't calculated. Intensities are areas, averaged over directions and for a mole of the formula as it's written. A relative one has the largest as 100. Brackets give the direction of the field that is absorbed. Only the main shares of the kinetic energy are given.", "The values leave out spin–orbit coupling.", "The remaining notes are on the crystal's structure and ground state.", "r²SCAN puts Cu's and Ag's filled d levels too high, so such a compound's gap is typically 0.6 to 1.1 eV too narrow, and can close."], "caution": "Some of these results are doubtful; see the notes after them.", "values": {"infrared_active_lines": 21, "strongest_line_cm-1": 378, "its_intensity_km_per_mol": 291, "total_intensity_km_per_mol": 1310, "highest_polar_longitudinal_frequency_cm-1": 388, "lines": [{"frequency_cm-1": 61, "symmetry": "A (∥ b)", "relative_intensity": 0, "raman_active": true, "kinetic_energy": "Te 33%, Cu 26%, Zn 23%"}, {"frequency_cm-1": 61, "symmetry": "B (⊥ b)", "relative_intensity": 0, "raman_active": true, "kinetic_energy": "Te 32%, Cu 25%, Zn 24%"}, {"frequency_cm-1": 72, "symmetry": "A (∥ b)", "relative_intensity": 0, "raman_active": true, "kinetic_energy": "Cu 67%, Te 18%, Se 15%"}, {"frequency_cm-1": 92, "symmetry": "B (⊥ b)", "relative_intensity": 0, "raman_active": true, "kinetic_energy": "Te 40%, Cu 24%, Zn 20%"}, {"frequency_cm-1": 94, "symmetry": "A (∥ b)", "relative_intensity": 0, "raman_active": true, "kinetic_energy": "Cu 41%, Te 38%"}, {"frequency_cm-1": 96, "symmetry": "B (⊥ b)", "relative_intensity": 1, "raman_active": true, "kinetic_energy": "Se 32%, Zn 26%, Cu 21%"}, {"frequency_cm-1": 148, "symmetry": "B (⊥ b)", "relative_intensity": 7, "raman_active": true, "kinetic_energy": "Cu 74%, Te 17%"}, {"frequency_cm-1": 152, "symmetry": "A (∥ b)", "relative_intensity": 20, "raman_active": true, "kinetic_energy": "Zn 37%, Te 31%, Cu 26%"}, {"frequency_cm-1": 157, "symmetry": "A (∥ b)", "relative_intensity": 0, "raman_active": true, "kinetic_energy": "Te 49%, Cu 27%, Se 23%"}, {"frequency_cm-1": 158, "symmetry": "B (⊥ b)", "relative_intensity": 6, "raman_active": true, "kinetic_energy": "Te 44%, Se 33%, Cu 19%"}, {"frequency_cm-1": 159, "symmetry": "B (⊥ b)", "relative_intensity": 26, "raman_active": true, "kinetic_energy": "Cu 32%, Zn 28%, Se 26%", "motion": "stretches Cu–Se"}, {"frequency_cm-1": 175, "symmetry": "A (∥ b)", "relative_intensity": 18, "raman_active": true, "kinetic_energy": "Te 42%, Cu 31%, Se 23%"}, {"frequency_cm-1": 178, "symmetry": "B (⊥ b)", "relative_intensity": 13, "raman_active": true, "kinetic_energy": "Te 33%, Zn 31%, Cu 19%"}, {"frequency_cm-1": 179, "symmetry": "A (∥ b)", "relative_intensity": 7, "raman_active": true, "kinetic_energy": "Se 36%, Te 32%, Cu 19%"}, {"frequency_cm-1": 184, "symmetry": "B (⊥ b)", "relative_intensity": 14, "raman_active": true, "kinetic_energy": "Se 44%, Cu 43%", "motion": "stretches Cu–Se"}, {"frequency_cm-1": 187, "symmetry": "A (∥ b)", "relative_intensity": 17, "raman_active": true, "kinetic_energy": "Se 73%"}, {"frequency_cm-1": 200, "symmetry": "B (⊥ b)", "relative_intensity": 23, "raman_active": true, "kinetic_energy": "Se 53%, Zn 36%"}, {"frequency_cm-1": 203, "symmetry": "A (∥ b)", "relative_intensity": 4, "raman_active": true, "kinetic_energy": "Se 60%, Cu 32%", "motion": "stretches Cu–Se"}, {"frequency_cm-1": 342, "symmetry": "B (⊥ b)", "relative_intensity": 92, "raman_active": true, "kinetic_energy": "Si 88%"}, {"frequency_cm-1": 346, "symmetry": "A (∥ b)", "relative_intensity": 99, "raman_active": true, "kinetic_energy": "Si 86%", "motion": "stretches Si–Se"}, {"frequency_cm-1": 378, "symmetry": "B (⊥ b)", "relative_intensity": 100, "raman_active": true, "kinetic_energy": "Si 84%", "motion": "stretches Si–Se"}]}, "structure": {"cell": {"a": 12.779, "b": 5.76, "c": 5.737, "beta": 115.88}, "sites": [["Cu", "4c", 0.2498, 0, 0.2779], ["Zn", "2a", 0, 0.4869, 0], ["Si", "2b", 0, 0.0264, 0.5], ["Te", "4c", 0.1314, 0.7658, 0.8697], ["Se", "4c", 0.1234, 0.2446, 0.3836]], "relaxed_in": "r²SCAN", "starting_structure": "a calculated one from the Open Quantum Materials Database"}, "ground_state": {"method": "r²SCAN", "program": "dft", "energy_above_hull_meV_per_atom": 37, "magnetic_order": "none"}, "notes_on_the_results": {"notes": ["The second strongest line, at 346 cm⁻¹, is 99% as strong as the strongest, so a small error could make them change places.", "The Born charges, as means over directions and each element's atoms, are 0.82 for Cu, 2.22 for Zn, 2.46 for Si, −1.27 for Te and −1.89 for Se. A line's dipole needn't follow from the mean Born charges, since their principal values run from 1.66 to 2.53 for Zn, from −2.06 to −0.64 for Te and from −2.76 to −1.19 for Se."]}, "run_times": {"this_property": ["r²SCAN DFPT Γ-point phonons, permittivity and Born charges with their ground state (8 atoms, 200 k-points, further k-points of its own for the field's response): 3.6 min on 16 vCPUs (AMD EPYC)."]}}